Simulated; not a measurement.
{"formula": "Ag2MgSiTe4", "space_group": "I-42m", "property": "effective masses", "method": {"name": "r²SCAN+rVV10 without spin–orbit coupling or phonons, as the bare bands' conductivity masses, averaged over each edge's carriers at 300 K", "program": "The DFT code and BoltzTraP2 26.3.1", "known_error": "In our tests against HSE06 with spin–orbit coupling, r²SCAN's mean masses were 8% off for the electrons of 12 semiconductors and 13% off for the holes of nine, which were mostly too light."}, "notes": ["A carrier's mass is the harmonic mean over directions.", "The distance to the next band is the least at one k-point, among the states within 0.1 eV of the edge.", "Spin–orbit coupling on its heavy atoms can change the masses markedly.", "Spin–orbit coupling splits a degenerate valence top, and can make the holes' density-of-states mass lighter.", "The remaining notes are on the crystal's structure and ground state.", "r²SCAN+rVV10 puts Cu's and Ag's filled d levels too high, so such a compound's gap is typically 0.6 to 1.1 eV too narrow, and can close.", "With spin–orbit coupling a gap in r²SCAN+rVV10 is usually too narrow, so it needn't be nearer the real one than the gap without."], "values": {"electron_mass_mₑ": 0.19, "electron_masses_by_direction_mₑ": {"in the ab plane": 0.18, "along c": 0.21}, "electron_density_of_states_mass_mₑ": 0.18, "effective_density_of_conduction_states_at_300_K_per_cm3": 1.8e+18, "conduction_bottom_at": "Γ", "distance_to_the_next_conduction_band_eV": 0.87, "hole_mass_mₑ": 0.61, "hole_masses_by_direction_mₑ": {"in the ab plane": 0.62, "along c": 0.58}, "hole_density_of_states_mass_mₑ": 1.2, "effective_density_of_valence_states_at_300_K_per_cm3": 3.4e+19, "valence_top_at": "Γ", "distance_to_the_next_valence_band_eV": 0.0}, "structure": {"cell": {"a": 6.265, "c": 12.552}, "sites": [["Ag", "4d", 0, 0.5, 0.25], ["Mg", "2a", 0, 0, 0], ["Si", "2b", 0, 0, 0.5], ["Te", "8i", 0.2296, 0.2296, 0.3799]], "relaxed_in": "r²SCAN+rVV10", "starting_structure": "a calculated one, made by putting other elements into a structure from the Materials Project or the Crystallography Open Database and relaxing it with the learned potential PET-OMat"}, "ground_state": {"method": "r²SCAN+rVV10", "program": "dft", "energy_above_hull_meV_per_atom": 26, "magnetic_order": "none"}, "notes_on_the_results": {"notes": ["Two bands meet at the valence top."]}, "run_times": {"this_property": ["r²SCAN+rVV10 single point with band energies (8 atoms, 5×5×5 k-mesh, bands at 27 k-points): 36 s on 4 vCPUs (Intel Xeon).", "r²SCAN+rVV10 single point with band energies, 5 runs (8 atoms, 5×5×5 k-mesh): from 18 s (bands at 135 k-points) to 52 s (bands at 320 k-points) on 16 vCPUs, summing to 2.5 min.", "BoltzTraP2, band interpolation and Boltzmann transport (8 atoms, 4 bands, 512 irreducible k-points): 10 s on 4 vCPUs (Intel Xeon).", "Together these used 44 vCPU-minutes."]}}